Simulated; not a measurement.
{"formula": "TaIrGa", "space_group": "P-6m2", "property": "electric field gradients and quadrupole couplings", "method": {"name": "r²SCAN", "program": "dft", "known_error": "These runs use's own PAW data, which differ from the ground state's."}, "notes": ["The gradients are for atoms at rest. Vzz is the tensor's principal value of largest size. A coupling is the size of eQVzz/h, for the isotope's tabulated quadrupole moment Q (Stone, IAEA, INDC(NDS)-0833, 2021).", "Spin–orbit coupling is left out, which can move the gradients at and beside Ta and Ir. In our tests it moved some heavy elements' by next to nothing, and Bi's in Bi₂Se₃ by over half."], "caution": "Some of these results are doubtful; see the notes after them.", "structure": {"cell": {"a": 4.321, "c": 2.845}, "sites": [["Ta", "1a", 0, 0, 0], ["Ir", "1d", "1/3", "2/3", 0.5], ["Ga", "1f", "2/3", "1/3", 0.5]], "relaxed_in": "r²SCAN", "starting_structure": "a calculated one from the Alexandria database"}, "values": {"sites": {"Ta": {"Vzz_1e21_V_per_m2": -21.5, "asymmetry": 0.0, "isotope": "181Ta", "quadrupole_coupling_size_MHz": 1651, "highest_NQR_line_MHz": 354}, "Ir": {"Vzz_1e21_V_per_m2": 11.5, "asymmetry": 0.0, "Vzz_axis": "along c", "isotope": "191Ir", "quadrupole_coupling_size_MHz": 227, "highest_NQR_line_MHz": 113}, "Ga": {"Vzz_1e21_V_per_m2": 13.5, "asymmetry": 0.0, "isotope": "69Ga", "quadrupole_coupling_size_MHz": 55.7, "highest_NQR_line_MHz": 27.8}}}, "ground_state": {"method": "r²SCAN", "program": "dft", "energy_above_hull_meV_per_atom": 28, "magnetic_order": "none"}, "notes_on_the_results": {"notes": ["By Löwdin's projections in the DFT code, Ir's d orbitals hold 7.94 electrons, and dxy + dx²−y² − (dxz + dyz)/2 − dz² is +0.04, with z along the axis of Vzz. These counts move charge from anions to cations, so they compare only between sites with like neighbours, and to about 0.03 electron. A positive imbalance makes Vzz more positive, but uneven p orbitals, which aren't counted, often outweigh it.", "The gradient at Ir is less sure than the known error says.", "At Ta and Ga, a coarser mesh of k-points may change the gradient by up to a quarter, or by 0.04 × 10²¹ V/m² where it is small.", "The remaining notes are on the crystal's structure and ground state.", "The crystal lies 28 meV per atom above another structure of this formula, one from OQMD in space group P-62m."]}, "run_times": {"this_property": ["r²SCAN single point with electric field gradients (3 atoms, 26,364 k-points): 85 s on 4 vCPUs (Intel Xeon).", "r²SCAN single point with electric field gradients on a coarser k-mesh as a check (3 atoms, 10,469 k-points): 46 s on 4 vCPUs (Intel Xeon).", "r²SCAN single point (3 atoms, 5,175 k-points): 19 s on 4 vCPUs (AMD EPYC).", "Together these used 10 vCPU-minutes."]}}